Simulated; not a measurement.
{"formula": "Ti3Au2Zn4", "space_group": "C2/m", "property": "orbital make-up of the electronic states", "method": {"name": "r²SCAN, with Löwdin's projections of the states", "program": "our DFT code", "known_error": "In our tests on 61 crystals, our DFT code and VASP agreed within 0.05 eV on a centre and 1 point on a share nine times in ten, but another choice of orbitals often changes a share by 10 to 60% of itself, and typically moves a centre by 0.1 eV, or by 0.3 for an early metal's d and 0.7 for a metal's p."}, "notes": ["Our DFT code projects the states on free atoms' orbitals, made orthogonal by Löwdin's method, and our own script averages over energy, so counts and shares are approximate.", "A shell's centre is the mean energy of the middle 80% of its filled states, over all its element's atoms, and its marks are the means around their 10% and 90% points. Its count includes its share of the bonds, so a formally empty shell has one too.", "In our tests against measurement (in arXiv:1505.05245 and arXiv:2007.11150), r²SCAN put the d states of Zn and Cd 1.6 to 3.2 eV too high.", "Energies are from the Fermi level, and states are counted down to −12 eV, or −17 for Ti 3d and Zn 3d. A shell may have gaps between its marks, so its centre is a mean and needn't be a level. Weight in a distant band can pull a mark far out, and the centre too.", "Densities of states are of both spins, and are converged to about 5%, except beside narrow peaks and in dips. Those at the Fermi level are averaged over about 0.1 eV, so beside a steep edge they take in its tail.", "The rest of the states lies in shells that aren't named, such as most elements' outer s, or in no orbital, as between the atoms. Most metals' empty p shells aren't projected on, so their neighbours' counts and shares take in part of that weight.", "These states are calculated without spin–orbit coupling, which would split Au 5d.", "The remaining notes are on the crystal's structure and ground state.", "r²SCAN can give a metal moments that are too large, or that the real one lacks, and can choose the wrong order."], "caution": "The crystal's structure or ground state is in some doubt; see the notes after the results.", "structure": {"cell": {"a": 9.452, "b": 4.355, "c": 8.082, "beta": 121.95}, "sites": [["Ti", "2a", 0, 0, 0], ["Ti", "4i", 0.3334, 0, 0.3333], ["Au", "4i", 0.3894, 0, 0.7253], ["Zn", "4i", 0.0598, 0, 0.3986], ["Zn", "4i", 0.2819, 0, 0.9567]], "relaxed_in": "r²SCAN", "starting_structure": "a calculated one from the Alexandria database"}, "values": {"filled_shells": {"Ti 3d": {"electrons_per_atom": 3.1, "centre_eV": -1.61, "lower_mark_eV": -5.4, "upper_mark_eV": -0.2}, "Au 5d": {"electrons_per_atom": 9.6, "centre_eV": -5.35, "lower_mark_eV": -7.0, "upper_mark_eV": -4.2}, "Zn 3d": {"electrons_per_atom": 9.9, "centre_eV": -7.49, "lower_mark_eV": -7.9, "upper_mark_eV": -6.6}}, "states_at_the_fermi_level_per_eV_per_atom": 0.54, "mean_states_per_eV_per_atom_in_ranges_from_the_fermi_level": {"−1.5 to 0 eV": 0.67, "−0.3 to 0 eV": 0.61, "0 to 0.3 eV": 0.45, "0 to 1.5 eV": 0.83}, "shares_at_the_fermi_level_percent": {"Ti 3d": 71, "Au 5d": 3, "Zn 3d": 1, "the rest": 24}, "states_at_the_fermi_level_per_eV_per_atom_of_its_element": {"Ti 3d": 1.15, "Au 5d": 0.082, "Zn 3d": 0.015}}, "ground_state": {"method": "r²SCAN", "program": "our DFT code", "energy_above_hull_meV_per_atom": 23, "magnetic_order": "antiferromagnetic", "kind_of_order_is_decided_in_this_method": false}, "notes_on_the_results": {"notes": ["Within 1.5 eV of the Fermi level the density of states, per eV and atom and averaged over about 0.1 eV, is highest (1.17) at +1.25 eV. Within 1.5 eV of the Fermi level it is lowest (0.41) at +0.25 eV.", "The remaining notes are on the crystal's structure and ground state.", "The magnetic order is undecided, since the lowest states are too close to rank with confidence."]}, "run_times": {"this_property": ["Our DFT code, r²SCAN single point with density of states (18 atoms, 175 k-points, 1,170-point k-mesh for the density of states, spin-polarised): 3.2 min on 16 vCPUs (AMD EPYC)."]}}